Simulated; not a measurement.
{"formula": "Hf2Ag3Au", "space_group": "P4mm", "property": "Bader charges", "method": {"name": "r²SCAN, with Bader's analysis of the density", "program": "our DFT code", "known_error": "In our tests on over 100 crystals, our DFT code's and VASP's mean charges of an element differed by 0.01 e in the median, and by about 0.3 e at most, in perchlorates, where our DFT code's match a calculation with all the electrons."}, "notes": ["Sites are numbered by element in the order of the structure's list, and are given only where an element's atoms differ by 0.05 e or more.", "A Bader charge is not an oxidation state: in a salt it's usually smaller, and in an alloy it also counts how the atoms share the space.", "Our own script averages the atoms' charges, and gives any maximum of the density on a bond between two like atoms of a non-metal or metalloid to those atoms.", "The values leave out spin–orbit coupling."], "caution": "Some of these results are doubtful; see the notes after them.", "structure": {"cell": {"a": 3.523, "c": 8.887}, "sites": [["Hf", "1a", 0, 0, 0], ["Hf", "1b", 0.5, 0.5, 0.4936], ["Ag", "1a", 0, 0, 0.327], ["Ag", "1a", 0, 0, 0.6675], ["Ag", "1b", 0.5, 0.5, 0.8228], ["Au", "1b", 0.5, 0.5, 0.1626]], "relaxed_in": "r²SCAN", "starting_structure": "a calculated one from the Open Quantum Materials Database"}, "values": {"mean_charges_e": null}, "ground_state": {"method": "r²SCAN", "program": "our DFT code", "energy_above_hull_meV_per_atom": 84, "magnetic_order": "antiferromagnetic", "kind_of_order_is_decided_in_this_method": false}, "notes_on_the_results": {"notes": ["A run for this analysis departs from the ground state's: a moment differs by 0.24 μB. So one of the two isn't converged, or they are in different states. For that reason its figures, which follow, don't count as the crystal's values.", "Bader charges, in e, as each element's mean: Hf +1.60, Ag −0.68 and Au −1.18.", "Where an element's atoms differ, their charges by site are: Hf1 +1.68, Hf2 +1.53, Ag1 −0.62, Ag2 −0.73 and Ag3 −0.68.", "The atoms' regions have mean volumes, in Å³, of: Hf 14.7, Ag 19.5 and Au 22.4.", "The remaining notes are on the crystal's structure and ground state.", "The magnetic order is undecided, since the lowest states are too close to rank with confidence. DFT often gives a metal weak moments that the real one lacks, so this one's may not be real."]}, "run_times": {"this_property": ["Our DFT code, r²SCAN single point with Bader charges (12 atoms, 392 k-points, spin-polarised): 5.3 min on 16 vCPUs (Intel Xeon)."]}}